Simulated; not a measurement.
{"formula": "V2GeC", "space_group": "P6_3/mmc", "property": "the elastic constants, and the bulk, shear and Young's moduli", "method": {"name": "small strains, starting from the crystal as relaxed in rVV10", "program": "VASP 6.6.1", "run_in": "rVV10", "as_run": ["VASP strained the relaxed crystal, in rVV10."], "in_general": "The cell is strained slightly along each independent direction, its atoms are relaxed, and the elastic constants are read from the stresses, in the ground state's own method and magnetic order. The moduli are Hill's means for a dense polycrystal at 0 K. They say how a perfect crystal gives at first, and nothing of when it yields or breaks. Our DFT code, VASP or ABINIT gives the forces and stresses, and our own scripts fit the constants to them. Outside our DFT code they also relax the atoms, and they correct VASP's stress for its cutoff."}, "notes": ["VASP strained the relaxed crystal, in rVV10."], "values": {"bulk_modulus_in_GPa": 173, "shear_modulus_in_GPa": 96, "Young's_modulus_in_GPa": 244}, "structure": {"cell": {"a": 3.029, "c": 12.244}, "sites": [["V", "4f", "1/3", "2/3", 0.5876], ["Ge", "2c", "1/3", "2/3", 0.25], ["C", "2a", 0, 0, 0]], "relaxed_in": "rVV10", "starting_structure": "a calculated one from the Materials Project"}, "notes_on_the_results": {"notes": ["Elastic constants in GPa (atoms relaxed under strains of about 2%, x along a and y in the plane of a and b): C₁₁ = 276, C₁₂ = 113, C₁₃ = 128, C₃₃ = 268, C₄₄ = 134.", "A polycrystal, by Hill's mean: bulk modulus 173 GPa, shear modulus 96.3 GPa, Young's modulus 244 GPa, Poisson's ratio 0.27."]}, "run_times": {"this_calculation": ["The learned potential PET-OMat, finite-difference Hessian to precondition DFT's relaxation, 4 runs (8 atoms): 8 to 9 s each on 4 vCPUs (Intel Xeon), summing to 33 s.", "VASP, rVV10 relaxation in a fixed cell for the elastic constants, 4 runs (8 atoms, 2,904 k-points): from 5.8 min (2 steps) to 40 min (3 steps) on 16 vCPUs, summing to 90 min.", "Together these used 24 vCPU-hours."]}}